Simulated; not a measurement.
{"formula": "Nb5Mn3", "space_group": "P4/mmm", "property": "surface energy and work function", "of": {"face": "(1 0 0)", "termination": "half a plane of Nb2Mn2, with Nb3Mn at 1.54 Å beneath it as cut"}, "method": {"name": "r²SCAN on a slab", "program": "dft", "known_error": "In our r²SCAN tests, work functions were 0.2 eV too low on average and up to 0.7 (37 faces of 16 crystals), and five elements' mean surface energies within 21% of measurement; compounds' are untested."}, "notes": ["The slab has no spin, so any moment that Mn would take up at the face is left out.", "The surface stress is rough: in our test on one face of a metal, it went from 0.8 to 1.9 N/m with the mesh and the thickness.", "The cut leaves half of one plane on each side, and a face that ends in a whole plane can have very different values.", "The slab is bare and stoichiometric. A learned potential (PET-OMat) chose its cut and starting positions, from which r²SCAN relaxed it. A reconstruction may have been missed, and no other thickness was tried."], "values": {"surface_energy_J_per_m2": 3.02, "work_function_eV": 3.49, "tensile_surface_stress_averaged_over_directions_N_per_m": 2.6, "outer_atoms_move_out_from_slab_middle_A": {"Nb": -0.2, "Mn": -0.37}}, "structure": {"cell": {"a": 3.088, "c": 12.794}, "sites": [["Nb", "1a", 0, 0, 0], ["Nb", "2g", 0, 0, 0.2367], ["Nb", "2h", 0.5, 0.5, 0.3819], ["Mn", "1b", 0, 0, 0.5], ["Mn", "2h", 0.5, 0.5, 0.1194]], "relaxed_in": "r²SCAN", "starting_structure": "a calculated one from the Alexandria database", "slab": {"atoms": 32, "thickness_A": 12.4, "surface_cell": {"a": 3.09, "b": 12.79, "gamma": 90.0}}}, "ground_state": {"method": "r²SCAN", "program": "dft", "energy_above_hull_meV_per_atom": 77, "magnetic_order": "none"}, "notes_on_the_results": {"notes": ["The cut breaks 30.4 Nb–Mn (2.65 to 2.66 Å), 25.3 Nb–Nb (2.87 to 3.09 Å) and 10.1 Mn–Mn (3.06 to 3.09 Å) bonds per nm², for the two new faces together.", "Another cut of this face gives 2.98 J/m², as the mean of its two sides."]}, "run_times": {"this_property": ["The learned potential PET-OMat, first guess at the structure, which DFT may not use (8 atoms): 13 s on 4 vCPUs (AMD EPYC).", "The learned potential PET-OMat, screening and relaxations of candidate slabs, 3 runs (at most 112 atoms): from 26 s (1 face) to 2.8 min (15 faces) on 16 vCPUs, summing to 3.7 min.", "r²SCAN relaxation in a fixed cell, 3 runs (cell with vacuum): from 32 s (40 atoms, 27 k-points, 5 steps) to 1.8 min (32 atoms, 36 k-points, 5 steps) on 16 vCPUs (Intel Xeon), summing to 3.9 min.", "r²SCAN relaxation in a fixed cell (8 atoms, 144 k-points, cell with vacuum, 4 steps): 28 s on 4 vCPUs (Intel Xeon).", "r²SCAN single point, 3 runs (cell with vacuum): from 48 s (40 atoms, 65 k-points) to 92 s (32 atoms, 90 k-points) on 16 vCPUs (Intel Xeon), summing to 3.4 min.", "r²SCAN single point, 4 runs (8 atoms): from 37 s (324 k-points, cell with vacuum) to 97 s (1,950 k-points) on 4 vCPUs (Intel Xeon), summing to 3.9 min.", "Together these used 3.2 vCPU-hours.", "These runs were for 4 cuts of its faces together."]}}